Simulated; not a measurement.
{"property": "hyperfine couplings of a paramagnetic defect, as ESR and ENDOR would see them", "host": "diamond", "formula": "C", "defect": "B on a site of C next to O on a site of C", "symbol": "B_C–O_C", "charge": 0, "spin_S": "1/2", "method": "Every coupling is calculated by DFT, and not measured, in the plane-wave PAW program VASP 6.6.1 (a patched build), with the tensors as in Szász, Hornos, Marsman and Gali (Phys. Rev. B 88, 075202). Each is under its method's name: the screened hybrid HSE06; DD-PBE0, an unscreened hybrid with a share of 1/ε∞ = 0.173 of exact exchange (with ε∞ from r²SCAN in our DFT code); the meta-GGA r²SCAN; or the GGA PBEsol. With less exact exchange a trapped carrier tends to spread further. The cell has 216 sites, on r²SCAN's lattice from our DFT code, with the Γ point alone, a cutoff of 400 eV and the PAW files B, C and O. The starting structure and the spin came from an earlier search over sites, shapes and spins, in r²SCAN and HSE06 in our DFT code. HSE06 relaxed it at that spin, aiming at forces under 0.05 eV/Å. Each method was then made self-consistent at that one structure and spin, from HSE06's orbitals. The contact term includes VASP's perturbative term for the core's polarisation at B, C and O, which VASP finds with a GGA's potential in every method. The calculation is scalar-relativistic, with no spin–orbit coupling, and so has no g shift and no orbital term. It has no vibrations either. Nuclear spins, moments and abundances are from EasySpin's table, after Stone (IAEA INDC(NDS)-0658 and 0650).", "lab_check": "For nuclei other than transition-metal guests' own, the method passed its check against 73 measured couplings of 45 centres: HSE06's median error in a coupling's size was 7%, with 65 within 30%. DD-PBE0's was 7%, r²SCAN's 10% and PBEsol's 19%. HSE06's median error in 16 measured quadrupole couplings' sizes was 8%, and 58 of 71 centres had the point group of their source's model. Signs weren't checked, and many of the measured values were read from abstracts or from others' tables. Another 8 measured centres have no finished calculation.", "known_error": "In tests in HSE06 on a few centres, the largest coupling of the atom with the most spin changed by up to 7% in a cell twice as large (5 centres, in SiC, AlN, Si₃N₄ and HfO₂), by up to 3% with a higher cutoff and finer grids (9 centres), and by under 1% when relaxed further (10). In the first two of those tests, weaker couplings changed by up to 11% and 6%. All of those were at the Γ point. For five more centres in smaller cells of InGaZnO₄, In₂O₃ and ZnO, three of them at a mean-value point, the higher cutoff and finer grids changed none by over 4%. In narrower gaps the spin reaches further, and the errors are larger: for Se⁺ in Si, in PBEsol, 512 sites on a mesh changed the nearest Si's coupling by about 20%, and a weaker one by over a factor of two. Each PAW file was tested on a few small radicals or free ions, against all-electron X2C in PySCF in the same functional, with the coupling's operator by our own code. Each isotope below has VASP's error in a for the worst test with s-like spin, and for the worst with pure p or d spin, whose a comes from polarisation alone, where there was such a test. Those errors are percentages of the all-electron HSE06 value, and a positive one lies on the side away from zero. With p or d spin, much of r²SCAN's and PBEsol's difference from HSE06 in a is this error in the core's treatment, so b and the atoms' spins compare the functionals more fairly. The field gradients weren't tested in that way. Quadrupole couplings of B, Zn, Ga, Ge and In may be somewhat off. Searching 61 defects again, with three times the random moves, found a lower state at 7 of their 183 stable charges (4%).", "definitions": "Couplings are for H = S·A·I, with the state's whole spin S, and include the sign of the isotope's magnetic moment. The isotropic part a is the contact term. The axial part b is half of the dipolar principal value of largest size, so an axial tensor has a + 2b along its axis and a − b across it. At g = 2, 28.0 MHz splits a line by 1 mT. Vzz is the electric field gradient's principal value of largest size, and η is |Vxx − Vyy|/|Vzz|. In the methods other than HSE06, b and Vzz are from the principal values whose axes lie nearest to HSE06's. An atom's spin is the net spin, in electrons, of all the space that is nearer to it than to any other atom, so a vacancy's is shared among its neighbours. The parts by angular momentum are those within its PAW sphere, which misses much of a diffuse orbital and can take in some of a neighbour's. Places are in Å from the defect's middle. They and the axes are in the Cartesian frame of the primitive cell below. A small v is a vacancy.", "structure_in_HSE06": {"in_words": "One B lies on a 4-fold site of C, with 3 C at 1.56 to 1.58 Å and 1 O at 1.58 Å. One O lies on a 4-fold site of C, with 2 C at 1.48 Å and 1 B at 1.58 Å. Those two atoms are 1.58 Å apart.", "atoms_as_element_x_y_z_spin": ["B 0.41 -0.55 0.40 0.00", "O -0.41 0.55 -0.40 0.09", "C -1.40 1.29 0.40 0.00", "C 0.40 1.29 -1.40 0.00", "C 1.30 0.37 1.30 0.00", "C 1.26 -1.45 -0.56 0.00", "C -0.56 -1.45 1.26 0.00", "C -1.58 -0.73 -1.58 0.68"]}, "spin_on_all_atoms_by_element": {"HSE06": {"B": 0.0, "C": 0.91, "O": 0.09}, "DD-PBE0": {"B": 0.0, "C": 0.9, "O": 0.09}, "r²SCAN": {"B": 0.0, "C": 0.91, "O": 0.09}, "PBEsol": {"B": 0.0, "C": 0.9, "O": 0.1}}, "isotopes": {"¹⁷O": {"I": "5/2", "γ/2π_MHz/T": -5.774, "Q_barn": -0.0256, "natural_abundance_percent": 0.038, "tests_on_radicals": {"with s-like spin": {"all_electron_a_in_HSE06_MHz": -275, "VASP's_error_percent": {"HSE06": 3, "r²SCAN": 15, "PBEsol": 6}}, "with pure p spin": {"all_electron_a_in_HSE06_MHz": -58.8, "VASP's_error_percent": {"HSE06": 5, "r²SCAN": 69, "PBEsol": 19}}, "VASP's_error_in_b_in_HSE06_percent": 2}}, "¹¹B": {"I": "3/2", "γ/2π_MHz/T": 13.663, "Q_barn": 0.04059, "natural_abundance_percent": 80.1, "tests_on_radicals": {"with s-like spin": {"all_electron_a_in_HSE06_MHz": 375, "VASP's_error_percent": {"HSE06": 1, "r²SCAN": 2, "PBEsol": 4}}, "with pure p spin": {"all_electron_a_in_HSE06_MHz": -22.0, "VASP's_error_percent": {"HSE06": 99, "r²SCAN": -81, "PBEsol": 5}}, "VASP's_error_in_b_in_HSE06_percent": 2}}, "¹³C": {"I": "1/2", "γ/2π_MHz/T": 10.708, "natural_abundance_percent": 1.07, "tests_on_radicals": {"with s-like spin": {"all_electron_a_in_HSE06_MHz": 288, "VASP's_error_percent": {"HSE06": 1, "r²SCAN": 9, "PBEsol": 5}}, "with pure p spin": {"all_electron_a_in_HSE06_MHz": 83.2, "VASP's_error_percent": {"HSE06": 5, "r²SCAN": 40, "PBEsol": 19}}, "VASP's_error_in_b_in_HSE06_percent": 3}}}, "about_the_shells": "No symmetry was imposed on the runs. The approximate point group has those of the crystal's operations that keep the nearby atoms within 0.07 Å (0.2 Å in a flexible network, if its bonds match), and the main spins and their couplings within 15%, in HSE06 or on a mesh if one was run. Spins and tensors are averaged over it, since the supercell and its k-point often have less symmetry than the defect. Where they split like nuclei by more than that, the group found is too low. A shell is the nuclei of one element that lie about as far from the defect's middle and whose principal values match within about 5% of the largest, by symmetry or by chance. Its values are their mean, and its place, neighbours and axis are those of one of them. Only the defect's own atoms, those with the most spin and the most strongly coupled are given, and none that lies nearly as close to the defect's image in the next cell. The values are for one frozen structure, whose spin can be gathered on fewer atoms than ESR finds. A real centre that hops or tunnels between like distortions shows their average, and one on another of the host's sites may differ.", "approximate_point_group": "Cs", "shells": [{"nucleus": "¹⁷O", "count": 1, "role": "the defect's own", "place_Å": "-0.41 0.55 -0.40", "from_the_nearest_atom_with_the_most_spin_Å": 2.1, "neighbours": "2 C at 1.48 Å and 1 B at 1.58 Å", "spin_on_each_atom": {"HSE06": 0.091, "DD-PBE0": 0.092, "r²SCAN": 0.09, "PBEsol": 0.096}, "spin_in_its_sphere_in_HSE06": {"s": 0.017, "p": 0.058}, "isotropic_a_MHz": {"HSE06": -165, "DD-PBE0": -169, "r²SCAN": -171, "PBEsol": -190}, "core's_part_of_a_in_HSE06_MHz": 8.43, "axial_b_MHz": {"HSE06": -13.3, "DD-PBE0": -13.3, "r²SCAN": -13.2, "PBEsol": -13.1}, "principal_values_in_HSE06_MHz": [-192, -152, -152], "axis_of_b_in_HSE06": "0.59 0.56 0.59", "quadrupole_coupling_eQVzz/h_MHz": {"HSE06": 11.6, "DD-PBE0": 11.5, "r²SCAN": 11.5, "PBEsol": 10.8}, "η_in_HSE06": 0.59}, {"nucleus": "¹¹B", "count": 1, "role": "the defect's own", "place_Å": "0.41 -0.55 0.40", "from_the_nearest_atom_with_the_most_spin_Å": 2.81, "neighbours": "3 C at 1.56 to 1.58 Å and 1 O at 1.58 Å", "spin_on_each_atom": {"HSE06": 0.002, "DD-PBE0": 0.003, "r²SCAN": 0.002, "PBEsol": 0.004}, "isotropic_a_MHz": {"HSE06": 0.22, "DD-PBE0": 0.21, "r²SCAN": 0.49, "PBEsol": 0.19}, "core's_part_of_a_in_HSE06_MHz": -0.05, "axial_b_MHz": {"HSE06": 1.19, "DD-PBE0": 1.18, "r²SCAN": 1.18, "PBEsol": 1.18}, "principal_values_in_HSE06_MHz": [2.59, -1.24, -0.69], "axis_of_b_in_HSE06": "0.70 -0.18 0.70", "quadrupole_coupling_eQVzz/h_MHz": {"HSE06": 3.53, "DD-PBE0": 3.52, "r²SCAN": 3.56, "PBEsol": 3.42}, "η_in_HSE06": 0.05}, {"nucleus": "¹³C", "count": 1, "role": "the one with the most spin in HSE06", "place_Å": "-1.58 -0.73 -1.58", "neighbours": "3 C at 1.48 Å", "spin_on_each_atom": {"HSE06": 0.678, "DD-PBE0": 0.664, "r²SCAN": 0.678, "PBEsol": 0.605}, "spin_in_its_sphere_in_HSE06": {"s": 0.036, "p": 0.434}, "isotropic_a_MHz": {"HSE06": 157, "DD-PBE0": 145, "r²SCAN": 205, "PBEsol": 110}, "core's_part_of_a_in_HSE06_MHz": -95.1, "axial_b_MHz": {"HSE06": 79.4, "DD-PBE0": 78.4, "r²SCAN": 81.7, "PBEsol": 71.5}, "principal_values_in_HSE06_MHz": [316, 77.3, 77.3], "axis_of_b_in_HSE06": "0.58 0.58 0.58"}, {"nucleus": "¹³C", "count": 2, "place_Å": "-3.22 -2.36 -1.42", "from_the_nearest_atom_with_the_most_spin_Å": 2.32, "neighbours": "4 C at 1.53 to 1.55 Å", "spin_on_each_atom": {"HSE06": 0.039, "DD-PBE0": 0.039, "r²SCAN": 0.04, "PBEsol": 0.039}, "spin_in_its_sphere_in_HSE06": {"s": 0.006, "p": 0.021}, "isotropic_a_MHz": {"HSE06": 41.8, "DD-PBE0": 40.9, "r²SCAN": 45.1, "PBEsol": 38.7}, "core's_part_of_a_in_HSE06_MHz": -3.82, "axial_b_MHz": {"HSE06": 4.59, "DD-PBE0": 4.57, "r²SCAN": 4.72, "PBEsol": 4.45}, "principal_values_in_HSE06_MHz": [50.9, 37.4, 37.0], "axis_of_b_in_HSE06": "0.61 0.60 0.52"}, {"nucleus": "¹³C", "count": 1, "place_Å": "-3.22 -0.56 -3.22", "from_the_nearest_atom_with_the_most_spin_Å": 2.33, "neighbours": "4 C at 1.53 to 1.55 Å", "spin_on_each_atom": {"HSE06": 0.036, "DD-PBE0": 0.036, "r²SCAN": 0.037, "PBEsol": 0.036}, "spin_in_its_sphere_in_HSE06": {"s": 0.006, "p": 0.02}, "isotropic_a_MHz": {"HSE06": 38.3, "DD-PBE0": 37.5, "r²SCAN": 41.3, "PBEsol": 35.1}, "core's_part_of_a_in_HSE06_MHz": -3.52, "axial_b_MHz": {"HSE06": 4.27, "DD-PBE0": 4.25, "r²SCAN": 4.38, "PBEsol": 4.1}, "principal_values_in_HSE06_MHz": [46.9, 34.3, 33.8], "axis_of_b_in_HSE06": "0.61 0.51 0.61"}, {"nucleus": "¹³C", "count": 2, "place_Å": "-0.54 -1.47 -2.33", "from_the_nearest_atom_with_the_most_spin_Å": 1.48, "neighbours": "4 C at 1.48 to 1.54 Å", "spin_on_each_atom": {"HSE06": -0.004, "DD-PBE0": -0.002, "r²SCAN": -0.008, "PBEsol": 0.005}, "spin_in_its_sphere_in_HSE06": {"s": -0.004, "p": -0.018}, "isotropic_a_MHz": {"HSE06": -28.3, "DD-PBE0": -26.3, "r²SCAN": -28.9, "PBEsol": -20.6}, "core's_part_of_a_in_HSE06_MHz": 3.32, "axial_b_MHz": {"HSE06": 1.1, "DD-PBE0": 1.15, "r²SCAN": 1.08, "PBEsol": 1.25}, "principal_values_in_HSE06_MHz": [-30.2, -28.7, -26.2], "axis_of_b_in_HSE06": "-0.55 0.59 0.60"}, {"nucleus": "¹³C", "count": 1, "place_Å": "-2.33 0.31 -2.33", "from_the_nearest_atom_with_the_most_spin_Å": 1.48, "neighbours": "4 C at 1.48 to 1.55 Å", "spin_on_each_atom": {"HSE06": -0.004, "DD-PBE0": -0.002, "r²SCAN": -0.008, "PBEsol": 0.004}, "spin_in_its_sphere_in_HSE06": {"s": -0.004, "p": -0.018}, "isotropic_a_MHz": {"HSE06": -28.1, "DD-PBE0": -26.0, "r²SCAN": -28.4, "PBEsol": -20.3}, "core's_part_of_a_in_HSE06_MHz": 3.32, "axial_b_MHz": {"HSE06": 1.08, "DD-PBE0": 1.14, "r²SCAN": 1.07, "PBEsol": 1.22}, "principal_values_in_HSE06_MHz": [-29.9, -28.5, -26.0], "axis_of_b_in_HSE06": "0.59 -0.56 0.59"}, {"nucleus": "¹³C", "count": 2, "place_Å": "-0.53 -3.24 -4.10", "from_the_nearest_atom_with_the_most_spin_Å": 3.71, "neighbours": "4 C at 1.53 to 1.54 Å", "spin_on_each_atom": {"HSE06": 0.01, "DD-PBE0": 0.01, "r²SCAN": 0.011, "PBEsol": 0.011}, "spin_in_its_sphere_in_HSE06": {"s": 0.002, "p": 0.005}, "isotropic_a_MHz": {"HSE06": 11.2, "DD-PBE0": 11.3, "r²SCAN": 12.5, "PBEsol": 12.1}, "core's_part_of_a_in_HSE06_MHz": -0.89, "axial_b_MHz": {"HSE06": 1.39, "DD-PBE0": 1.39, "r²SCAN": 1.47, "PBEsol": 1.39}, "principal_values_in_HSE06_MHz": [14.0, 9.92, 9.74], "axis_of_b_in_HSE06": "-0.50 0.61 0.61"}], "agreement_between_methods": {"about": "Each is against HSE06. The overlap is 1 − Σ|s − s′|/Σ(|s| + |s′|) over all atoms, and is 1 where their spins are the same. The counts and the mean are over the shells above that have a principal value of 5 MHz or more in HSE06, and the mean is of the changes' sizes, in the principal value whose axis lies nearest to that of HSE06's largest.", "DD-PBE0": {"overlap_of_the_atoms'_spins": 0.99, "shells_with_the_same_sign_of_a": "7 of 7", "same_strongest_shell": true, "mean_change_in_the_largest_principal_value_percent": 3}, "r²SCAN": {"overlap_of_the_atoms'_spins": 0.98, "shells_with_the_same_sign_of_a": "7 of 7", "same_strongest_shell": true, "mean_change_in_the_largest_principal_value_percent": 6}, "PBEsol": {"overlap_of_the_atoms'_spins": 0.93, "shells_with_the_same_sign_of_a": "7 of 7", "same_strongest_shell": true, "mean_change_in_the_largest_principal_value_percent": 14}}, "host_crystal": {"space_group": "Fd-3m", "primitive_cell_Å": ["0.0000 1.7799 -1.7799", "-1.7799 -1.7799 0.0000", "0.0000 1.7799 1.7799"], "supercell_matrix": [[-3, 0, 3], [-3, 0, -3], [-3, -6, -3]], "nearest_image_Å": 10.7}, "run_times": ["a rough start in PBEsol or PBEsol+U, an HSE06 relaxation, and the couplings in HSE06 and then in the three other methods, in VASP (216 atoms): 2,096 s on 16 vCPUs (Intel Xeon)."]}